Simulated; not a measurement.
{"material": "amorphous In₀.₆Pr₀.₄O₁.₅ on 4H-SiC", "family": "amorphous insulators on GaN and silicon carbide", "design": {"channel": "4H-SiC", "host": "In", "guest": "Pr", "share": 0.4, "nitrogen": 0}, "what": "one periodic stack of amorphous In₀.₆Pr₀.₄O₁.₅ and 4H-SiC(0001), with two interfaces", "formula": "In24Pr16C120H24O72Si120", "method": "Quenched from the melt with the learned potential PET-MAD, and partly relaxed in r²SCAN (our DFT code) with the channel's inner planes held. The barriers use this stack's line-up, HSE06 edges for the channel, and dielectric-dependent PBE0 edges for the vibrating glass. The channel is two mirrored halves, whose backs are capped with hydrogen and face each other across a gap.", "check_against_measurements": {"summary": "Barriers for holes were compared with 18 photoemission values from three groups, mostly of simple oxides on GaN. A change of insulator within one group's values was 0.63 eV off, against 1.03 eV for predicting no change, but among the metal oxides alone it was hardly better than predicting no change. Barriers for electrons failed the same check (1.6 eV off, no better than no change), and oxynitrides, the interface's own dipole and the other properties are unchecked.", "properties": {"barrier for holes": {"bar": "missed, with an error in a change of 0.63 eV, where 0.5 was allowed and predicting no change gives 1.03", "least_change_taken_as_resolved": "0.65 eV"}}, "failed": {"barrier for electrons": "an error in a change of 1.63 eV, against a bar of 0.50 and 1.60 for predicting no change"}}, "known_limit": "Against 12 measured cases on GaN and SiC, ten of this method's conduction edges were within about 0.8 eV, as often high as low. MgO's was about 3 eV too low, and that of an oxide of Al and Ti 1.5 eV too high. So a change in the barrier for electrons between insulators was no better than predicting none. Where our DFT code holds a lanthanide's 4f shell in the core, it uses pslibrary's PAW files with an added f projector. That projector was set by agreement with VASP, so a repeat in VASP isn't wholly independent.", "caveats": ["The learned potential treated Pr as La. DFT has Pr with its 4f shell in the core, so the edges leave out any 4f levels.", "By our own rule, a cell is partly crystallised if its cations' strongest Bragg peak is over half a perfect crystal's. Glassy ones have 0.15 to 0.4 of it, and some lie between.", "The hybrid's gaps of these glasses can miss those of real films by about 2 eV either way. Silica's is 9.9 eV against a measured 8.9 (Afanas'ev and Stesmans, 2000), and MgO's barriers on GaN are 2.3 eV for holes and 0.1 for electrons, against a measured 1.2 and 2.8 (Supardan and colleagues, 2019)."], "quench_ps": 13.8, "partly_crystallised": false, "strongest_bragg_peak_of_the_cations": 0.313, "barriers_ev": {"electrons": null, "holes": null}, "r2scan_gap_at_one_k_point_ev": 0.191, "largest_force_left_ev_angstrom": 0.702, "structure_from_learned_potential": {"lattice_angstrom": [[9.228, 5.328, 0.0], [-9.228, 5.328, 0.0], [0.0, 0.0, 46.692]], "sites_fractional": [["Si", 0.9966, 0.5, 0.5861], ["Si", 0.1646, 0.8357, 0.5871], ["Si", 0.9932, 0.9964, 0.5871], ["Si", 0.1639, 0.3335, 0.587], ["Si", 0.3255, 0.6641, 0.5874], ["Si", 0.3267, 0.166, 0.5879], ["Si", 0.4947, 0.4983, 0.5868], ["Si", 0.6604, 0.8328, 0.587], ["Si", 0.4934, 0.0015, 0.588], ["Si", 0.6622, 0.3326, 0.5866], ["Si", 0.8315, 0.6678, 0.5873], ["Si", 0.8278, 0.1629, 0.5867], ["C", 0.1628, 0.667, 0.5731], ["C", 0.3306, 0.0022, 0.5735], ["C", 0.1609, 0.1641, 0.5736], ["C", 0.3306, 0.5005, 0.5732], ["C", 0.4946, 0.8338, 0.5743], ["C", 0.4954, 0.3321, 0.5737], ["C", 0.6634, 0.6669, 0.5739], ["C", 0.8277, 0.9972, 0.5733], ["C", 0.6625, 0.1658, 0.5736], ["C", 0.8289, 0.5001, 0.5734], ["C", 0.9964, 0.8326, 0.5733], ["C", 0.9951, 0.3313, 0.5735], ["Si", 0.1662, 0.6668, 0.5331], ["Si", 0.3331, 0.0005, 0.5333], ["Si", 0.1657, 0.1659, 0.5334], ["Si", 0.3329, 0.5002, 0.5331], ["Si", 0.499, 0.8335, 0.5336], ["Si", 0.499, 0.3328, 0.5333], ["Si", 0.6662, 0.6668, 0.5333], ["Si", 0.8324, 0.9994, 0.5331], ["Si", 0.6658, 0.1664, 0.5332], ["Si", 0.8326, 0.5002, 0.5331], ["Si", 0.9994, 0.8332, 0.5332], ["Si", 0.9991, 0.3328, 0.5332], ["C", 0.1667, 0.5, 0.5196], ["C", 0.3333, 0.8333, 0.5196], ["C", 0.1667, 1.0, 0.5196], ["C", 0.3333, 0.3333, 0.5196], ["C", 0.5, 0.6667, 0.5196], ["C", 0.5, 0.1667, 0.5196], ["C", 0.6667, 0.5, 0.5196], ["C", 0.8333, 0.8333, 0.5196], ["C", 0.6667, 1.0, 0.5196], ["C", 0.8333, 0.3333, 0.5196], ["C", 0.0, 0.6667, 0.5196], ["C", 0.0, 0.1667, 0.5196], ["Si", 0.1667, 0.5, 0.4791], ["Si", 0.3333, 0.8333, 0.4791], ["Si", 0.1667, 1.0, 0.4791], ["Si", 0.3333, 0.3333, 0.4791], ["Si", 0.5, 0.6667, 0.4791], ["Si", 0.5, 0.1667, 0.4791], ["Si", 0.6667, 0.5, 0.4791], ["Si", 0.8333, 0.8333, 0.4791], ["Si", 0.6667, 1.0, 0.4791], ["Si", 0.8333, 0.3333, 0.4791], ["Si", 0.0, 0.6667, 0.4791], ["Si", 0.0, 0.1667, 0.4791], ["C", 0.1667, 0.6667, 0.4656], ["C", 0.3333, 0.0, 0.4656], ["C", 0.1667, 0.1667, 0.4656], ["C", 0.3333, 0.5, 0.4656], ["C", 0.5, 0.8333, 0.4656], ["C", 0.5, 0.3333, 0.4656], ["C", 0.6667, 0.6667, 0.4656], ["C", 0.8333, 0.0, 0.4656], ["C", 0.6667, 0.1667, 0.4656], ["C", 0.8333, 0.5, 0.4656], ["C", 0.0, 0.8333, 0.4656], ["C", 0.0, 0.3333, 0.4656], ["Si", 0.1667, 0.6667, 0.4251], ["Si", 0.3333, 0.0, 0.4251], ["Si", 0.1667, 0.1667, 0.4251], ["Si", 0.3333, 0.5, 0.4251], ["Si", 0.5, 0.8333, 0.4251], ["Si", 0.5, 0.3333, 0.4251], ["Si", 0.6667, 0.6667, 0.4251], ["Si", 0.8333, 0.0, 0.4251], ["Si", 0.6667, 0.1667, 0.4251], ["Si", 0.8333, 0.5, 0.4251], ["Si", 0.0, 0.8333, 0.4251], ["Si", 0.0, 0.3333, 0.4251], ["C", 1.0, 0.5, 0.4118], ["C", 0.1667, 0.8333, 0.4118], ["C", 0.0, 0.0, 0.4118], ["C", 0.1667, 0.3333, 0.4118], ["C", 0.3333, 0.6667, 0.4118], ["C", 0.3333, 0.1667, 0.4118], ["C", 0.5, 0.5, 0.4118], ["C", 0.6667, 0.8333, 0.4118], ["C", 0.5, 1.0, 0.4118], ["C", 0.6667, 0.3333, 0.4118], ["C", 0.8333, 0.6667, 0.4118], ["C", 0.8333, 0.1667, 0.4118], ["Si", 1.0, 0.5, 0.3712], ["Si", 0.1667, 0.8333, 0.3712], ["Si", 0.0, 0.0, 0.3712], ["Si", 0.1667, 0.3333, 0.3712], ["Si", 0.3333, 0.6667, 0.3712], ["Si", 0.3333, 0.1667, 0.3712], ["Si", 0.5, 0.5, 0.3712], ["Si", 0.6667, 0.8333, 0.3712], ["Si", 0.5, 1.0, 0.3712], ["Si", 0.6667, 0.3333, 0.3712], ["Si", 0.8333, 0.6667, 0.3712], ["Si", 0.8333, 0.1667, 0.3712], ["C", 0.1667, 0.6667, 0.3577], ["C", 0.3333, 0.0, 0.3577], ["C", 0.1667, 0.1667, 0.3577], ["C", 0.3333, 0.5, 0.3577], ["C", 0.5, 0.8333, 0.3577], ["C", 0.5, 0.3333, 0.3577], ["C", 0.6667, 0.6667, 0.3577], ["C", 0.8333, 0.0, 0.3577], ["C", 0.6667, 0.1667, 0.3577], ["C", 0.8333, 0.5, 0.3577], ["C", 0.0, 0.8333, 0.3577], ["C", 0.0, 0.3333, 0.3577], ["H", 0.1667, 0.6667, 0.3348], ["H", 0.3333, 0.0, 0.3348], ["H", 0.1667, 0.1667, 0.3348], ["H", 0.3333, 0.5, 0.3348], ["H", 0.5, 0.8333, 0.3348], ["H", 0.5, 0.3333, 0.3348], ["H", 0.6667, 0.6667, 0.3348], ["H", 0.8333, 0.0, 0.3348], ["H", 0.6667, 0.1667, 0.3348], ["H", 0.8333, 0.5, 0.3348], ["H", 0.0, 0.8333, 0.3348], ["H", 0.0, 0.3333, 0.3348], ["Si", 0.9996, 0.505, 0.9994], ["Si", 0.1646, 0.8348, 0.9991], ["Si", 0.0039, 0.0043, 0.9975], ["Si", 0.168, 0.3392, 0.9992], ["Si", 0.3332, 0.6743, 0.0001], ["Si", 0.3378, 0.1694, 0.9989], ["Si", 0.5026, 0.5018, 0.9996], ["Si", 0.6671, 0.8324, 0.9982], ["Si", 0.5137, 0.0044, 0.0006], ["Si", 0.6704, 0.3353, 0.9995], ["Si", 0.832, 0.6665, 0.0005], ["Si", 0.8386, 0.1702, 0.0002], ["C", 0.1659, 0.6701, 0.0137], ["C", 0.3387, 0.002, 0.0121], ["C", 0.1697, 0.1707, 0.0121], ["C", 0.335, 0.5042, 0.0126], ["C", 0.5037, 0.8347, 0.014], ["C", 0.5016, 0.3347, 0.0132], ["C", 0.6658, 0.668, 0.0136], ["C", 0.8352, 0.0002, 0.0122], ["C", 0.6735, 0.1716, 0.0143], ["C", 0.8338, 0.5016, 0.0142], ["C", 0.0004, 0.8376, 0.0131], ["C", 0.003, 0.3379, 0.0134], ["Si", 0.1662, 0.6673, 0.0537], ["Si", 0.3343, 0.0003, 0.0531], ["Si", 0.167, 0.1672, 0.0531], ["Si", 0.3336, 0.5007, 0.0534], ["Si", 0.5009, 0.8334, 0.0539], ["Si", 0.5003, 0.3336, 0.0535], ["Si", 0.6662, 0.667, 0.0537], ["Si", 0.8335, 0.9994, 0.0531], ["Si", 0.6681, 0.1677, 0.054], ["Si", 0.8334, 0.5001, 0.0538], ["Si", 0.0, 0.8344, 0.0534], ["Si", 0.0005, 0.3343, 0.0537], ["C", 0.1667, 0.5, 0.0673], ["C", 0.3333, 0.8333, 0.0673], ["C", 0.1667, 1.0, 0.0673], ["C", 0.3333, 0.3333, 0.0673], ["C", 0.5, 0.6667, 0.0673], ["C", 0.5, 0.1667, 0.0673], ["C", 0.6667, 0.5, 0.0673], ["C", 0.8333, 0.8333, 0.0673], ["C", 0.6667, 1.0, 0.0673], ["C", 0.8333, 0.3333, 0.0673], ["C", 0.0, 0.6667, 0.0673], ["C", 0.0, 0.1667, 0.0673], ["Si", 0.1667, 0.5, 0.1078], ["Si", 0.3333, 0.8333, 0.1078], ["Si", 0.1667, 1.0, 0.1078], ["Si", 0.3333, 0.3333, 0.1078], ["Si", 0.5, 0.6667, 0.1078], ["Si", 0.5, 0.1667, 0.1078], ["Si", 0.6667, 0.5, 0.1078], ["Si", 0.8333, 0.8333, 0.1078], ["Si", 0.6667, 1.0, 0.1078], ["Si", 0.8333, 0.3333, 0.1078], ["Si", 0.0, 0.6667, 0.1078], ["Si", 0.0, 0.1667, 0.1078], ["C", 0.1667, 0.6667, 0.1214], ["C", 0.3333, 0.0, 0.1214], ["C", 0.1667, 0.1667, 0.1214], ["C", 0.3333, 0.5, 0.1214], ["C", 0.5, 0.8333, 0.1214], ["C", 0.5, 0.3333, 0.1214], ["C", 0.6667, 0.6667, 0.1214], ["C", 0.8333, 0.0, 0.1214], ["C", 0.6667, 0.1667, 0.1214], ["C", 0.8333, 0.5, 0.1214], ["C", 0.0, 0.8333, 0.1214], ["C", 0.0, 0.3333, 0.1214], ["Si", 0.1667, 0.6667, 0.1618], ["Si", 0.3333, 0.0, 0.1618], ["Si", 0.1667, 0.1667, 0.1618], ["Si", 0.3333, 0.5, 0.1618], ["Si", 0.5, 0.8333, 0.1618], ["Si", 0.5, 0.3333, 0.1618], ["Si", 0.6667, 0.6667, 0.1618], ["Si", 0.8333, 0.0, 0.1618], ["Si", 0.6667, 0.1667, 0.1618], ["Si", 0.8333, 0.5, 0.1618], ["Si", 0.0, 0.8333, 0.1618], ["Si", 0.0, 0.3333, 0.1618], ["C", 1.0, 0.5, 0.1751], ["C", 0.1667, 0.8333, 0.1751], ["C", 0.0, 0.0, 0.1751], ["C", 0.1667, 0.3333, 0.1751], ["C", 0.3333, 0.6667, 0.1751], ["C", 0.3333, 0.1667, 0.1751], ["C", 0.5, 0.5, 0.1751], ["C", 0.6667, 0.8333, 0.1751], ["C", 0.5, 1.0, 0.1751], ["C", 0.6667, 0.3333, 0.1751], ["C", 0.8333, 0.6667, 0.1751], ["C", 0.8333, 0.1667, 0.1751], ["Si", 1.0, 0.5, 0.2157], ["Si", 0.1667, 0.8333, 0.2157], ["Si", 0.0, 0.0, 0.2157], ["Si", 0.1667, 0.3333, 0.2157], ["Si", 0.3333, 0.6667, 0.2157], ["Si", 0.3333, 0.1667, 0.2157], ["Si", 0.5, 0.5, 0.2157], ["Si", 0.6667, 0.8333, 0.2157], ["Si", 0.5, 1.0, 0.2157], ["Si", 0.6667, 0.3333, 0.2157], ["Si", 0.8333, 0.6667, 0.2157], ["Si", 0.8333, 0.1667, 0.2157], ["C", 0.1667, 0.6667, 0.2292], ["C", 0.3333, 0.0, 0.2292], ["C", 0.1667, 0.1667, 0.2292], ["C", 0.3333, 0.5, 0.2292], ["C", 0.5, 0.8333, 0.2292], ["C", 0.5, 0.3333, 0.2292], ["C", 0.6667, 0.6667, 0.2292], ["C", 0.8333, 0.0, 0.2292], ["C", 0.6667, 0.1667, 0.2292], ["C", 0.8333, 0.5, 0.2292], ["C", 0.0, 0.8333, 0.2292], ["C", 0.0, 0.3333, 0.2292], ["H", 0.1667, 0.6667, 0.2521], ["H", 0.3333, 0.0, 0.2521], ["H", 0.1667, 0.1667, 0.2521], ["H", 0.3333, 0.5, 0.2521], ["H", 0.5, 0.8333, 0.2521], ["H", 0.5, 0.3333, 0.2521], ["H", 0.6667, 0.6667, 0.2521], ["H", 0.8333, 0.0, 0.2521], ["H", 0.6667, 0.1667, 0.2521], ["H", 0.8333, 0.5, 0.2521], ["H", 0.0, 0.8333, 0.2521], ["H", 0.0, 0.3333, 0.2521], ["O", 0.3152, 0.6587, 0.6222], ["Pr", 0.0697, 0.1644, 0.7718], ["O", 0.6525, 0.8313, 0.6229], ["In", 0.7762, 0.0308, 0.7218], ["O", 0.2518, 0.9071, 0.7249], ["In", 0.829, 0.8336, 0.6534], ["O", 0.1625, 0.4862, 0.9118], ["O", 0.2659, 0.1273, 0.6846], ["O", 0.202, 0.8655, 0.8112], ["O", 0.8367, 0.259, 0.7254], ["O", 0.1267, 0.6132, 0.7058], ["O", 0.3181, 0.1691, 0.6228], ["Pr", 0.2012, 0.8083, 0.8644], ["O", 0.1668, 0.8748, 0.9066], ["O", 0.1663, 0.8412, 0.6212], ["O", 0.6741, 0.0131, 0.8484], ["Pr", 0.7145, 0.363, 0.7799], ["Pr", 0.0884, 0.6846, 0.6568], ["O", 0.7608, 0.8922, 0.7566], ["O", 0.5152, 0.5653, 0.7387], ["O", 0.1564, 0.8395, 0.9646], ["Pr", 0.3894, 0.3219, 0.7197], ["O", 0.8416, 0.4853, 0.6714], ["O", 0.6985, 0.5749, 0.7891], ["O", 0.5584, 0.2632, 0.7381], ["Pr", 0.9444, 0.0236, 0.8606], ["O", 0.7368, 0.8118, 0.8286], ["O", 0.7594, 0.3523, 0.8303], ["In", 0.6099, 0.8336, 0.8739], ["O", 0.7902, 0.8963, 0.9013], ["O", 0.2914, 0.157, 0.7663], ["O", 0.9913, 0.2534, 0.8553], ["O", 0.6612, 0.3318, 0.622], ["Pr", 0.2198, 0.419, 0.8721], ["Pr", 0.654, 0.9609, 0.7969], ["In", 0.6264, 0.9833, 0.6525], ["O", 0.5449, 0.0094, 0.9665], ["O", 0.1639, 0.3454, 0.9635], ["O", 0.8326, 0.6712, 0.6227], ["Pr", 0.6756, 0.2016, 0.8711], ["O", 0.8214, 0.6601, 0.9665], ["In", 0.4445, 0.1551, 0.6544], ["Pr", 0.9421, 0.7932, 0.9301], ["O", 0.6634, 0.8268, 0.963], ["O", 0.8184, 0.2028, 0.91], ["O", 0.9912, 0.5006, 0.6208], ["O", 0.4972, 0.4989, 0.622], ["Pr", 0.5217, 0.5642, 0.8225], ["O", 0.3647, 0.3095, 0.8396], ["In", 0.7147, 0.0067, 0.9356], ["Pr", 0.4241, 0.6204, 0.9319], ["In", 0.363, 0.7926, 0.7149], ["O", 0.6373, 0.166, 0.672], ["O", 0.8525, 0.1725, 0.9653], ["Pr", 0.9374, 0.7787, 0.8075], ["O", 0.7922, 0.9871, 0.6771], ["O", 0.1788, 0.5944, 0.8411], ["O", 0.2126, 0.3864, 0.7325], ["In", 0.3433, 0.5506, 0.7623], ["O", 0.5095, 0.1062, 0.7933], ["O", 0.9671, 0.7642, 0.8574], ["O", 0.1678, 0.3348, 0.621], ["O", 0.6683, 0.3261, 0.9652], ["In", 0.2388, 0.6991, 0.8008], ["O", 0.3331, 0.6905, 0.9657], ["O", 0.9918, 0.8297, 0.6773], ["O", 0.2047, 0.4072, 0.7932], ["O", 0.0731, 0.0383, 0.8149], ["O", 0.8167, 0.1486, 0.6219], ["In", 0.5859, 0.4001, 0.9348], ["O", 0.7637, 0.555, 0.9108], ["In", 0.3137, 0.1049, 0.8139], ["O", 0.2607, 0.6926, 0.7553], ["O", 0.4898, 0.0105, 0.6233], ["In", 0.9782, 0.3581, 0.9374], ["In", 0.7516, 0.5749, 0.8672], ["O", 0.8088, 0.5292, 0.735], ["In", 0.0471, 0.3863, 0.7113], ["O", 0.9955, 0.5099, 0.965], ["In", 0.3616, 0.2163, 0.8802], ["In", 0.466, 0.6482, 0.6475], ["In", 0.7143, 0.3457, 0.7053], ["In", 0.4166, 0.0522, 0.7529], ["O", 0.5479, 0.9612, 0.7355], ["O", 0.1422, 0.1445, 0.8953], ["O", 0.8604, 0.1816, 0.7862], ["Pr", 0.3642, 0.9718, 0.9362], ["O", 0.5129, 0.8831, 0.9092], ["O", 0.0168, 0.016, 0.9619], ["O", 0.6383, 0.6582, 0.6705], ["O", 0.5141, 0.2087, 0.9073], ["O", 0.4385, 0.7973, 0.6739], ["Pr", 0.9837, 0.3802, 0.8174], ["In", 0.0421, 0.6642, 0.7431], ["In", 0.1952, 0.2027, 0.9386], ["O", 0.0198, 0.3312, 0.6697], ["O", 0.3404, 0.1692, 0.9633], ["In", 0.7372, 0.6848, 0.7477], ["O", 0.9769, 0.8192, 0.7496], ["O", 0.3859, 0.3795, 0.9127], ["Pr", 0.1006, 0.173, 0.6555], ["O", 0.9987, 0.5803, 0.786], ["O", 0.5379, 0.3516, 0.6797], ["O", 0.0141, 0.1036, 0.7203], ["O", 0.447, 0.7115, 0.7973], ["In", 0.6698, 0.5018, 0.6491], ["O", 0.9775, 0.9884, 0.6221], ["In", 0.8462, 0.3227, 0.6466], ["O", 0.4584, 0.6224, 0.8686], ["O", 0.3764, 0.0596, 0.8551], ["O", 0.5017, 0.4993, 0.9645], ["In", 0.0914, 0.9599, 0.7124]]}, "structure_after_r2scan": {"lattice_angstrom": [[9.228, 5.328, 0.0], [-9.228, 5.328, 0.0], [0.0, 0.0, 46.692]], "sites_fractional": [["Si", 0.9996, 0.501, 0.5863], ["Si", 0.1665, 0.8353, 0.5876], ["Si", 0.9939, 0.9949, 0.5871], ["Si", 0.1669, 0.3362, 0.587], ["Si", 0.3276, 0.6647, 0.5876], ["Si", 0.3279, 0.1653, 0.5877], ["Si", 0.4969, 0.4982, 0.5867], ["Si", 0.6632, 0.8324, 0.5869], ["Si", 0.4969, 1.0, 0.5873], ["Si", 0.6647, 0.3324, 0.5859], ["Si", 0.8341, 0.6678, 0.5874], ["Si", 0.8307, 0.1629, 0.5864], ["C", 0.1648, 0.6675, 0.5734], ["C", 0.3326, 0.0016, 0.5739], ["C", 0.162, 0.1645, 0.5743], ["C", 0.3331, 0.5014, 0.5733], ["C", 0.4969, 0.8328, 0.5744], ["C", 0.4968, 0.3315, 0.5739], ["C", 0.6657, 0.6665, 0.5742], ["C", 0.8295, 0.997, 0.5734], ["C", 0.665, 0.1656, 0.5736], ["C", 0.8312, 0.5001, 0.5737], ["C", 0.9986, 0.8324, 0.5736], ["C", 0.9973, 0.3321, 0.5738], ["Si", 0.1666, 0.6669, 0.5332], ["Si", 0.3332, 0.0003, 0.5333], ["Si", 0.1658, 0.1659, 0.5334], ["Si", 0.3334, 0.5004, 0.5331], ["Si", 0.4993, 0.8332, 0.5334], ["Si", 0.4991, 0.3327, 0.5331], ["Si", 0.6667, 0.6669, 0.5333], ["Si", 0.8326, 0.9993, 0.5329], ["Si", 0.6663, 0.1664, 0.533], ["Si", 0.8331, 0.5003, 0.533], ["Si", 0.9998, 0.833, 0.5332], ["Si", 0.9995, 0.333, 0.5332], ["C", 0.1667, 0.5, 0.5196], ["C", 0.3333, 0.8333, 0.5196], ["C", 0.1667, 1.0, 0.5196], ["C", 0.3333, 0.3333, 0.5196], ["C", 0.5, 0.6667, 0.5196], ["C", 0.5, 0.1667, 0.5196], ["C", 0.6667, 0.5, 0.5196], ["C", 0.8333, 0.8333, 0.5196], ["C", 0.6667, 1.0, 0.5196], ["C", 0.8333, 0.3333, 0.5196], ["C", 0.0, 0.6667, 0.5196], ["C", 0.0, 0.1667, 0.5196], ["Si", 0.1667, 0.5, 0.4791], ["Si", 0.3333, 0.8333, 0.4791], ["Si", 0.1667, 1.0, 0.4791], ["Si", 0.3333, 0.3333, 0.4791], ["Si", 0.5, 0.6667, 0.4791], ["Si", 0.5, 0.1667, 0.4791], ["Si", 0.6667, 0.5, 0.4791], ["Si", 0.8333, 0.8333, 0.4791], ["Si", 0.6667, 1.0, 0.4791], ["Si", 0.8333, 0.3333, 0.4791], ["Si", 0.0, 0.6667, 0.4791], ["Si", 0.0, 0.1667, 0.4791], ["C", 0.1667, 0.6667, 0.4656], ["C", 0.3333, 0.0, 0.4656], ["C", 0.1667, 0.1667, 0.4656], ["C", 0.3333, 0.5, 0.4656], ["C", 0.5, 0.8333, 0.4656], ["C", 0.5, 0.3333, 0.4656], ["C", 0.6667, 0.6667, 0.4656], ["C", 0.8333, 0.0, 0.4656], ["C", 0.6667, 0.1667, 0.4656], ["C", 0.8333, 0.5, 0.4656], ["C", 0.0, 0.8333, 0.4656], ["C", 0.0, 0.3333, 0.4656], ["Si", 0.1667, 0.6667, 0.4251], ["Si", 0.3333, 0.0, 0.4251], ["Si", 0.1667, 0.1667, 0.4251], ["Si", 0.3333, 0.5, 0.4251], ["Si", 0.5, 0.8333, 0.4251], ["Si", 0.5, 0.3333, 0.4251], ["Si", 0.6667, 0.6667, 0.4251], ["Si", 0.8333, 0.0, 0.4251], ["Si", 0.6667, 0.1667, 0.4251], ["Si", 0.8333, 0.5, 0.4251], ["Si", 0.0, 0.8333, 0.4251], ["Si", 0.0, 0.3333, 0.4251], ["C", 1.0, 0.5, 0.4118], ["C", 0.1667, 0.8333, 0.4118], ["C", 0.0, 0.0, 0.4118], ["C", 0.1667, 0.3333, 0.4118], ["C", 0.3333, 0.6667, 0.4118], ["C", 0.3333, 0.1667, 0.4118], ["C", 0.5, 0.5, 0.4118], ["C", 0.6667, 0.8333, 0.4118], ["C", 0.5, 1.0, 0.4118], ["C", 0.6667, 0.3333, 0.4118], ["C", 0.8333, 0.6667, 0.4118], ["C", 0.8333, 0.1667, 0.4118], ["Si", 1.0, 0.5, 0.3712], ["Si", 0.1667, 0.8333, 0.3712], ["Si", 0.0, 0.0, 0.3712], ["Si", 0.1667, 0.3333, 0.3712], ["Si", 0.3333, 0.6667, 0.3712], ["Si", 0.3333, 0.1667, 0.3712], ["Si", 0.5, 0.5, 0.3712], ["Si", 0.6667, 0.8333, 0.3712], ["Si", 0.5, 1.0, 0.3712], ["Si", 0.6667, 0.3333, 0.3712], ["Si", 0.8333, 0.6667, 0.3712], ["Si", 0.8333, 0.1667, 0.3712], ["C", 0.1667, 0.6667, 0.3577], ["C", 0.3333, 0.0, 0.3577], ["C", 0.1667, 0.1667, 0.3577], ["C", 0.3333, 0.5, 0.3577], ["C", 0.5, 0.8333, 0.3577], ["C", 0.5, 0.3333, 0.3577], ["C", 0.6667, 0.6667, 0.3577], ["C", 0.8333, 0.0, 0.3577], ["C", 0.6667, 0.1667, 0.3577], ["C", 0.8333, 0.5, 0.3577], ["C", 0.0, 0.8333, 0.3577], ["C", 0.0, 0.3333, 0.3577], ["H", 0.1667, 0.6667, 0.3348], ["H", 0.3333, 0.0, 0.3348], ["H", 0.1667, 0.1667, 0.3348], ["H", 0.3333, 0.5, 0.3348], ["H", 0.5, 0.8333, 0.3348], ["H", 0.5, 0.3333, 0.3348], ["H", 0.6667, 0.6667, 0.3348], ["H", 0.8333, 0.0, 0.3348], ["H", 0.6667, 0.1667, 0.3348], ["H", 0.8333, 0.5, 0.3348], ["H", 0.0, 0.8333, 0.3348], ["H", 0.0, 0.3333, 0.3348], ["Si", 0.9996, 0.5026, 0.9994], ["Si", 0.1612, 0.8319, 0.9998], ["Si", 0.0025, 0.0026, 0.9983], ["Si", 0.1685, 0.3378, 0.9995], ["Si", 0.3327, 0.6747, 0.9999], ["Si", 0.3376, 0.1665, 0.999], ["Si", 0.5016, 0.5003, 1.0], ["Si", 0.6662, 0.8298, 0.9986], ["Si", 0.5143, 0.0033, 0.0002], ["Si", 0.6711, 0.3343, 0.9997], ["Si", 0.8306, 0.6628, 0.0006], ["Si", 0.8386, 0.1691, 0.0004], ["C", 0.1651, 0.6685, 0.0136], ["C", 0.3378, 0.9994, 0.0116], ["C", 0.17, 0.169, 0.0119], ["C", 0.3347, 0.5042, 0.0123], ["C", 0.5035, 0.8339, 0.0138], ["C", 0.5013, 0.3331, 0.0129], ["C", 0.6656, 0.6659, 0.0136], ["C", 0.8343, 0.9987, 0.0122], ["C", 0.6731, 0.1702, 0.0141], ["C", 0.8343, 0.4998, 0.0141], ["C", 0.998, 0.8353, 0.0132], ["C", 0.0033, 0.3362, 0.0133], ["Si", 0.166, 0.6669, 0.0538], ["Si", 0.3345, 0.9997, 0.0532], ["Si", 0.1671, 0.1669, 0.0533], ["Si", 0.3334, 0.5009, 0.0534], ["Si", 0.5008, 0.8332, 0.0539], ["Si", 0.5003, 0.3332, 0.0536], ["Si", 0.6661, 0.6667, 0.0538], ["Si", 0.8332, 0.9989, 0.0533], ["Si", 0.668, 0.1674, 0.054], ["Si", 0.8335, 0.4997, 0.0539], ["Si", 0.9993, 0.8337, 0.0536], ["Si", 0.0005, 0.3341, 0.0538], ["C", 0.1667, 0.5, 0.0673], ["C", 0.3333, 0.8333, 0.0673], ["C", 0.1667, 1.0, 0.0673], ["C", 0.3333, 0.3333, 0.0673], ["C", 0.5, 0.6667, 0.0673], ["C", 0.5, 0.1667, 0.0673], ["C", 0.6667, 0.5, 0.0673], ["C", 0.8333, 0.8333, 0.0673], ["C", 0.6667, 1.0, 0.0673], ["C", 0.8333, 0.3333, 0.0673], ["C", 0.0, 0.6667, 0.0673], ["C", 0.0, 0.1667, 0.0673], ["Si", 0.1667, 0.5, 0.1078], ["Si", 0.3333, 0.8333, 0.1078], ["Si", 0.1667, 1.0, 0.1078], ["Si", 0.3333, 0.3333, 0.1078], ["Si", 0.5, 0.6667, 0.1078], ["Si", 0.5, 0.1667, 0.1078], ["Si", 0.6667, 0.5, 0.1078], ["Si", 0.8333, 0.8333, 0.1078], ["Si", 0.6667, 1.0, 0.1078], ["Si", 0.8333, 0.3333, 0.1078], ["Si", 0.0, 0.6667, 0.1078], ["Si", 0.0, 0.1667, 0.1078], ["C", 0.1667, 0.6667, 0.1214], ["C", 0.3333, 0.0, 0.1214], ["C", 0.1667, 0.1667, 0.1214], ["C", 0.3333, 0.5, 0.1214], ["C", 0.5, 0.8333, 0.1214], ["C", 0.5, 0.3333, 0.1214], ["C", 0.6667, 0.6667, 0.1214], ["C", 0.8333, 0.0, 0.1214], ["C", 0.6667, 0.1667, 0.1214], ["C", 0.8333, 0.5, 0.1214], ["C", 0.0, 0.8333, 0.1214], ["C", 0.0, 0.3333, 0.1214], ["Si", 0.1667, 0.6667, 0.1618], ["Si", 0.3333, 0.0, 0.1618], ["Si", 0.1667, 0.1667, 0.1618], ["Si", 0.3333, 0.5, 0.1618], ["Si", 0.5, 0.8333, 0.1618], ["Si", 0.5, 0.3333, 0.1618], ["Si", 0.6667, 0.6667, 0.1618], ["Si", 0.8333, 0.0, 0.1618], ["Si", 0.6667, 0.1667, 0.1618], ["Si", 0.8333, 0.5, 0.1618], ["Si", 0.0, 0.8333, 0.1618], ["Si", 0.0, 0.3333, 0.1618], ["C", 1.0, 0.5, 0.1751], ["C", 0.1667, 0.8333, 0.1751], ["C", 0.0, 0.0, 0.1751], ["C", 0.1667, 0.3333, 0.1751], ["C", 0.3333, 0.6667, 0.1751], ["C", 0.3333, 0.1667, 0.1751], ["C", 0.5, 0.5, 0.1751], ["C", 0.6667, 0.8333, 0.1751], ["C", 0.5, 1.0, 0.1751], ["C", 0.6667, 0.3333, 0.1751], ["C", 0.8333, 0.6667, 0.1751], ["C", 0.8333, 0.1667, 0.1751], ["Si", 1.0, 0.5, 0.2157], ["Si", 0.1667, 0.8333, 0.2157], ["Si", 0.0, 0.0, 0.2157], ["Si", 0.1667, 0.3333, 0.2157], ["Si", 0.3333, 0.6667, 0.2157], ["Si", 0.3333, 0.1667, 0.2157], ["Si", 0.5, 0.5, 0.2157], ["Si", 0.6667, 0.8333, 0.2157], ["Si", 0.5, 1.0, 0.2157], ["Si", 0.6667, 0.3333, 0.2157], ["Si", 0.8333, 0.6667, 0.2157], ["Si", 0.8333, 0.1667, 0.2157], ["C", 0.1667, 0.6667, 0.2292], ["C", 0.3333, 0.0, 0.2292], ["C", 0.1667, 0.1667, 0.2292], ["C", 0.3333, 0.5, 0.2292], ["C", 0.5, 0.8333, 0.2292], ["C", 0.5, 0.3333, 0.2292], ["C", 0.6667, 0.6667, 0.2292], ["C", 0.8333, 0.0, 0.2292], ["C", 0.6667, 0.1667, 0.2292], ["C", 0.8333, 0.5, 0.2292], ["C", 0.0, 0.8333, 0.2292], ["C", 0.0, 0.3333, 0.2292], ["H", 0.1667, 0.6667, 0.2521], ["H", 0.3333, 0.0, 0.2521], ["H", 0.1667, 0.1667, 0.2521], ["H", 0.3333, 0.5, 0.2521], ["H", 0.5, 0.8333, 0.2521], ["H", 0.5, 0.3333, 0.2521], ["H", 0.6667, 0.6667, 0.2521], ["H", 0.8333, 0.0, 0.2521], ["H", 0.6667, 0.1667, 0.2521], ["H", 0.8333, 0.5, 0.2521], ["H", 0.0, 0.8333, 0.2521], ["H", 0.0, 0.3333, 0.2521], ["O", 0.3192, 0.6629, 0.6226], ["Pr", 0.0876, 0.1976, 0.7787], ["O", 0.6582, 0.8301, 0.6233], ["In", 0.7763, 0.0248, 0.724], ["O", 0.2544, 0.9102, 0.7247], ["In", 0.8352, 0.8302, 0.6541], ["O", 0.1688, 0.4783, 0.9113], ["O", 0.2309, 0.1435, 0.692], ["O", 0.22, 0.8543, 0.8115], ["O", 0.8389, 0.2635, 0.7285], ["O", 0.1388, 0.607, 0.7056], ["O", 0.3208, 0.1673, 0.6234], ["Pr", 0.2217, 0.8, 0.8645], ["O", 0.1528, 0.8528, 0.905], ["O", 0.1702, 0.8429, 0.6219], ["O", 0.6907, 0.9924, 0.8467], ["Pr", 0.7432, 0.3515, 0.7724], ["Pr", 0.0847, 0.6853, 0.6572], ["O", 0.7507, 0.8776, 0.7602], ["O", 0.5277, 0.5657, 0.7382], ["O", 0.146, 0.8353, 0.9651], ["Pr", 0.397, 0.3213, 0.7202], ["O", 0.8444, 0.4835, 0.6706], ["O", 0.7146, 0.5596, 0.7893], ["O", 0.5637, 0.2572, 0.7371], ["Pr", 0.9486, 0.0253, 0.8599], ["O", 0.7577, 0.774, 0.8343], ["O", 0.7539, 0.3644, 0.851], ["In", 0.6254, 0.8144, 0.8746], ["O", 0.8028, 0.8968, 0.9026], ["O", 0.2966, 0.1584, 0.7693], ["O", 0.0198, 0.2539, 0.8488], ["O", 0.6648, 0.3299, 0.6218], ["Pr", 0.2349, 0.4107, 0.8713], ["Pr", 0.6515, 0.968, 0.7946], ["In", 0.6443, 0.9842, 0.6523], ["O", 0.5456, 0.0081, 0.9656], ["O", 0.1679, 0.3439, 0.9633], ["O", 0.8378, 0.67, 0.6234], ["Pr", 0.6448, 0.1451, 0.8765], ["O", 0.8168, 0.6503, 0.9665], ["In", 0.4809, 0.1664, 0.6475], ["Pr", 0.9387, 0.7996, 0.9326], ["O", 0.6608, 0.8199, 0.9629], ["O", 0.8241, 0.1933, 0.9095], ["O", 0.9984, 0.5044, 0.6213], ["O", 0.5004, 0.4974, 0.6221], ["Pr", 0.538, 0.5621, 0.8211], ["O", 0.3812, 0.3076, 0.8404], ["In", 0.7163, 0.0019, 0.9373], ["Pr", 0.4151, 0.6064, 0.9329], ["In", 0.3703, 0.7995, 0.7143], ["O", 0.6574, 0.1678, 0.6715], ["O", 0.8547, 0.1708, 0.9654], ["Pr", 0.9557, 0.7746, 0.8055], ["O", 0.8028, 0.983, 0.6797], ["O", 0.1917, 0.5833, 0.8439], ["O", 0.2203, 0.3826, 0.7365], ["In", 0.3641, 0.5643, 0.7612], ["O", 0.5254, 0.1109, 0.7928], ["O", 0.9778, 0.686, 0.8502], ["O", 0.1756, 0.3462, 0.6212], ["O", 0.6718, 0.3247, 0.9651], ["In", 0.2421, 0.6728, 0.8015], ["O", 0.3324, 0.696, 0.9651], ["O", 0.995, 0.83, 0.6803], ["O", 0.2221, 0.4429, 0.7952], ["O", 0.083, 0.0299, 0.8171], ["O", 0.8235, 0.1484, 0.622], ["In", 0.5715, 0.3838, 0.9366], ["O", 0.7329, 0.5607, 0.9105], ["In", 0.3231, 0.0981, 0.8143], ["O", 0.2781, 0.7026, 0.7556], ["O", 0.5005, 0.0071, 0.6231], ["In", 0.9849, 0.3537, 0.938], ["In", 0.7921, 0.5525, 0.8709], ["O", 0.8197, 0.5252, 0.7337], ["In", 0.0537, 0.3724, 0.7133], ["O", 0.9989, 0.5063, 0.9648], ["In", 0.3599, 0.2021, 0.8809], ["In", 0.4706, 0.65, 0.6467], ["In", 0.7176, 0.3395, 0.7032], ["In", 0.4148, 0.0506, 0.7535], ["O", 0.5543, 0.9629, 0.7379], ["O", 0.1421, 0.1366, 0.8942], ["O", 0.8605, 0.2135, 0.7912], ["Pr", 0.3489, 0.9473, 0.9383], ["O", 0.5144, 0.8816, 0.9056], ["O", 0.0128, 0.0124, 0.962], ["O", 0.6404, 0.6548, 0.6708], ["O", 0.5008, 0.1859, 0.9097], ["O", 0.4555, 0.8043, 0.6749], ["Pr", 0.9636, 0.4016, 0.8265], ["In", 0.0554, 0.6632, 0.7421], ["In", 0.1928, 0.1949, 0.9389], ["O", 0.022, 0.3156, 0.6721], ["O", 0.3408, 0.1613, 0.9627], ["In", 0.745, 0.6771, 0.7488], ["O", 0.9816, 0.81, 0.7515], ["O", 0.3813, 0.3665, 0.9129], ["Pr", 0.1129, 0.172, 0.6527], ["O", 0.0059, 0.5689, 0.7858], ["O", 0.5326, 0.3351, 0.6781], ["O", 0.9989, 0.1021, 0.732], ["O", 0.4669, 0.7144, 0.7987], ["In", 0.6709, 0.5007, 0.6488], ["O", 0.9777, 0.9835, 0.6223], ["In", 0.8656, 0.3255, 0.6465], ["O", 0.4779, 0.6043, 0.8687], ["O", 0.3851, 0.0508, 0.8556], ["O", 0.4958, 0.4944, 0.9645], ["In", 0.0808, 0.9661, 0.7161]]}, "definitions": "The barrier for holes is the channel's valence edge less the insulator's, and that for electrons is the insulator's conduction edge less the channel's. By our own rule, the glass's valence edge passes over one filled level for every 20 anions, which in oxides usually puts it 0.2 to 0.7 eV under the highest, and with nitrogen can put it further. Its conduction edge passes over up to as many empty levels that are spread over fewer than ten atoms.", "notes_on_the_results": {"why_null": "Most of this design's stacks have no gap, so charge can cross their interfaces and pin the line-up. The mean barriers are left null, as are those of each stack with no gap."}, "run_times": ["r²SCAN and HSE06 on the channel's crystal in our DFT code (8 atoms): 8 s on 16 vCPUs (Intel Xeon).", "melt, quench and vibrations of the glass with PET-MAD, 6 runs (105 atoms): 1,706 to 2,085 s each on 4 vCPUs (AMD EPYC).", "r²SCAN relaxation of the glass in our DFT code, 6 runs (105 atoms): 216 to 1,090 s each on 16 vCPUs (AMD EPYC, Intel Xeon).", "levels of the glass in our DFT code, once with HSE06 and twice with dielectric-dependent PBE0, 6 runs (105 atoms): 277 to 607 s each on 16 vCPUs (AMD EPYC, Intel Xeon).", "melt and quench of the insulator on the channel with PET-MAD, 10 runs (280 atoms): 683 to 3,486 s each on 16 vCPUs (AMD EPYC, Intel Xeon).", "r²SCAN relaxation of the stack in our DFT code, 10 runs (376 atoms): 367 to 874 s each on 16 vCPUs (AMD EPYC, Intel Xeon)."]}